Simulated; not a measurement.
{"formula": "Li2Mo2O5(SeO3)2", "space_group": "Pmn2_1", "property": "a calculation that gave no result", "of": "relaxed structure and ground state", "method": {"name": "r²SCAN", "program": "VASP 6.6.1", "in_general": "The crystal is relaxed with density functional theory in VASP, a plane-wave PAW code, using r²SCAN, a meta-GGA functional, with spin. DFT starts from a learned potential's guess (PET-MAD or PET-OMat) where that lies near the starting structure, and from the starting structure too where the guess goes far. A few collinear magnetic orders are tried wherever a moment survives, and the relaxation keeps the starting symmetry unless such an order lowers it. All this is at 0 K, for perfectly ordered crystals, without zero-point energy, spin–orbit coupling, a Hubbard U or long-range dispersion forces. VASP gives the energies, forces and stresses, and our own optimiser moves the atoms and the cell, with the stress corrected for the finite cutoff."}, "notes": ["Its times may leave out other runs that it had begun."], "structure": {"relaxed_in": null, "starting_structure": "a measured one from the Crystallography Open Database", "before_relaxation": {"space_group": "Pmn2_1", "cell": {"a": 8.269, "b": 16.655, "c": 19.232}, "sites": [["Li", "2a", 0, 0.0016, 0], ["Li", "2a", 0, 0.0117, 0.4862], ["Li", "2a", 0, 0.4912, 0.2506], ["Li", "2a", 0, 0.4953, 0.7346], ["Li", "4b", 0.216, 0.3392, 0.4954], ["Li", "4b", 0.223, 0.1666, 0.2443], ["Li", "4b", 0.234, 0.6741, 0.4864], ["Li", "4b", 0.235, 0.838, 0.2448], ["Mo", "4b", 0.2011, 0.8625, 0.5733], ["Mo", "4b", 0.2022, 0.8428, 0.0637], ["Mo", "4b", 0.2037, 0.0024, 0.8477], ["Mo", "4b", 0.2042, 0.6478, 0.8172], ["Mo", "4b", 0.2061, 0.4896, 0.0961], ["Mo", "4b", 0.2066, 0.3508, 0.8149], ["Se", "2a", 0, 0.0107, 0.2245], ["Se", "2a", 0, 0.1726, 0.8814], ["Se", "2a", 0, 0.2366, 0.3904], ["Se", "2a", 0, 0.2642, 0.6385], ["Se", "2a", 0, 0.2661, 0.1167], ["Se", "2a", 0, 0.4655, 0.9284], ["Se", "2a", 0, 0.5183, 0.4701], ["Se", "2a", 0, 0.6584, 0.1257], ["Se", "2a", 0, 0.7058, 0.6767], ["Se", "2a", 0, 0.7807, 0.3693], ["Se", "2a", 0, 0.7983, 0.9206], ["Se", "2a", 0, 0.9834, 0.6806], ["O", "2a", 0, 0.0039, 0.7673], ["O", "2a", 0, 0.0078, 0.8986], ["O", "2a", 0, 0.1024, 0.2551], ["O", "2a", 0, 0.1826, 0.6853], ["O", "2a", 0, 0.2693, 0.8493], ["O", "2a", 0, 0.274, 0.0322], ["O", "2a", 0, 0.3126, 0.4442], ["O", "2a", 0, 0.4021, 0.7925], ["O", "2a", 0, 0.4801, 0.0161], ["O", "2a", 0, 0.4916, 0.1455], ["O", "2a", 0, 0.5989, 0.7867], ["O", "2a", 0, 0.613, 0.4939], ["O", "2a", 0, 0.7242, 0.8604], ["O", "2a", 0, 0.7544, 0.0942], ["O", "2a", 0, 0.7878, 0.6239], ["O", "2a", 0, 0.8003, 0.2857], ["O", "2a", 0, 0.8915, 0.0326], ["O", "2a", 0, 0.9177, 0.5523], ["O", "4b", 0.1546, 0.1971, 0.1355], ["O", "4b", 0.1548, 0.2505, 0.578], ["O", "4b", 0.1555, 0.2572, 0.3317], ["O", "4b", 0.1561, 0.7279, 0.7305], ["O", "4b", 0.1567, 0.4736, 0.5182], ["O", "4b", 0.1572, 0.616, 0.0809], ["O", "4b", 0.157, 0.9625, 0.2691], ["O", "4b", 0.159, 0.4019, 0.92], ["O", "4b", 0.1586, 0.7119, 0.3798], ["O", "4b", 0.1604, 0.1331, 0.8372], ["O", "4b", 0.1613, 0.92, 0.6756], ["O", "4b", 0.162, 0.7701, 0.9706], ["O", "4b", 0.1678, 0.9822, 0.4151], ["O", "4b", 0.1704, 0.0925, 0.5247], ["O", "4b", 0.1696, 0.4099, 0.2693], ["O", "4b", 0.1714, 0.065, 0.0435], ["O", "4b", 0.1712, 0.5716, 0.2944], ["O", "4b", 0.172, 0.4907, 0.6656], ["O", "4b", 0.1996, 0.873, 0.1486], ["O", "4b", 0.2009, 0.7931, 0.5076], ["O", "4b", 0.217, 0.902, 0.8334], ["O", "4b", 0.2223, 0.6094, 0.8992], ["O", "4b", 0.2358, 0.2891, 0.7452], ["O", "4b", 0.2369, 0.3889, 0.0828]]}}, "notes_on_the_results": {"notes": ["It was stopped before it finished."]}, "run_times": {"this_calculation": ["The learned potential PET-MAD, first guess at the structure, which DFT may not use (204 atoms): 54 s on 4 vCPUs (Intel Xeon).", "VASP, r²SCAN single point (204 atoms, 4 k-points, spin-polarised, light settings): 4.8 h on 16 vCPUs (AMD EPYC).", "The learned potential PET-OMat, finite-difference Hessian to precondition DFT's relaxation (204 atoms): 3.2 min on 4 vCPUs (AMD EPYC).", "VASP, r²SCAN relaxation, unfinished (204 atoms, 4 k-points): 5.0 h on 32 vCPUs (AMD EPYC).", "Together these used 237 vCPU-hours."]}}